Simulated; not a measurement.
{"formula": "YPt2GaAl", "space_group": "I-4m2", "property": "plasma frequency and Fermi velocity", "method": {"name": "r²SCAN", "program": "The DFT code and BoltzTraP2 26.3.1", "known_error": "In our tests on 28 metals, its plasma frequencies missed the measured ones by 13% in the median and were mostly too high, most of all in the magnets Fe and FeSn, at 1.7 and 2.6 times the measured."}, "notes": ["BoltzTraP2 interpolated the bands from 525 irreducible k-points. The sums over the Fermi surface are at 300 K, without spin–orbit coupling. The plasma frequency is Drude's, unscreened. All electrons are taken to have one mean free path λ, which isn't calculated. Correlations that make electrons heavier are left out."], "structure": {"cell": {"a": 4.002, "c": 11.549}, "sites": [["Y", "2a", 0, 0, 0], ["Pt", "4e", 0, 0, 0.3837], ["Ga", "2c", 0, 0.5, 0.25], ["Al", "2d", 0, 0.5, 0.75]], "relaxed_in": "r²SCAN", "starting_structure": "a calculated one from the Alexandria database"}, "values": {"plasma_frequency_eV": 6.17, "rms_fermi_velocity_1e5_m_per_s": 7.33, "resistivity_times_mean_free_path_1e-16_ohm_m2": 9.84, "lowest_plasma_frequency_eV": 5.14, "highest_plasma_frequency_eV": 6.62, "resistivity_times_mean_free_path_along_best_axis_1e-16_ohm_m2": 8.29, "resistivity_times_mean_free_path_along_worst_axis_1e-16_ohm_m2": 15.7}, "ground_state": {"method": "r²SCAN", "program": "dft", "energy_above_hull_meV_per_atom": 60, "magnetic_order": "none"}, "notes_on_the_results": {"notes": ["The plasma frequency is 6.62 eV in the ab plane and 5.14 along c, with a root mean square of 6.17. On their own k-mesh, these sums have 0.50 states per eV and atom at the Fermi level.", "The resistivity times λ is 8.29 × 10⁻¹⁶ Ω m² in the ab plane and 15.7 along c, with a harmonic mean of 9.84."]}, "run_times": {"this_property": ["r²SCAN single point with band energies, 4 runs (5 atoms, 512 k-points): from 12 s (bands at 87 k-points) to 25 s (bands at 320 k-points) on 4 vCPUs (AMD EPYC), summing to 76 s.", "r²SCAN single point with band energies (5 atoms, 512 k-points, bands at 525 k-points): 13 s on 16 vCPUs (AMD EPYC).", "BoltzTraP2, band interpolation and Boltzmann transport, 3 runs (5 atoms, 5 bands): from 10 s (87 irreducible k-points) to 12 s (525 irreducible k-points) on 4 vCPUs (AMD EPYC), summing to 32 s.", "Together these used 11 vCPU-minutes."]}}